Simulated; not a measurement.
{"formula": "BaSnF6", "space_group": "R-3", "property": "point defect", "of": {"defect": "interstitial F"}, "method": {"name": "HSE06 supercell at one k-point, with the atoms held where r²SCAN left them after a search in PBEsol, and corrected for its size", "program": "VASP 6.6.1, with our DFT code for the band gap and the permittivities, and pydefect 0.10.1 for the correction", "known_error": "This sort of defect wasn't checked systematically, but donors' levels deeper than 0.1 eV were 0.3 eV from measured ones on average, and anion vacancies' 0.5 eV."}, "notes": ["Charges from +1 to −1 were calculated, in a supercell of 64 atoms whose images lie 9.9 Å apart. There, at one mean-value k-point, away from Γ, VASP relaxed nine defect structures with PBEsol, and then, with r²SCAN, the best at each charge that the defect held. A relaxation stops, often at its first step in the second functional, once it is predicted to gain under 4 meV more in the first or 8 meV in the second, and that gain is counted. One that runs out of steps may have up to 50 meV left. The size correction (after Kumagai and Oba) uses a static permittivity of 8.5 to 8.6 by axis.", "VASP then ran HSE06 on three of the defect's structures and on the perfect cell, with the atoms held. Those are the states that were stable in r²SCAN or might become so, and the hybrid hasn't tested any other charge. The valence-band top is the perfect cell's highest level, moved by r²SCAN's step from its k-point to the true top, and the gap of 7.8 eV is HSE06's by our DFT code. These values leave out spin–orbit coupling, which hardly changes the ground state's gap.", "Each charge's spin was chosen at a k-point that splits degenerate levels, and in PBEsol unless another came close there, so a higher one may be the true one. Only its likeliest places were calculated, so a lower one may have been missed. Only the nearest neighbours are listed, so longer bonds may be left out.", "The remaining notes are on the crystal's structure and ground state.", "The gap of a halide in r²SCAN is typically 25 to 35% too narrow, by our tests."], "caution": "Some of these results are doubtful; see the notes after them.", "structure": {"cell": {"a": 7.407, "c": 7.383}, "sites": [["Ba", "3a", 0, 0, 0], ["Sn", "3b", 0, 0, 0.5], ["F", "18f", 0.0669, 0.2346, 0.6657]], "relaxed_in": "r²SCAN", "starting_structure": "a calculated one from the Materials Project"}, "values": {"host_band_gap_eV": 7.85, "stable_charges": [1, 0, -1], "transition_levels": [{"charges": "+1/0", "above_valence_band_eV": 1.47, "below_conduction_band_eV": 6.37}, {"charges": "0/-1", "above_valence_band_eV": 2.69, "below_conduction_band_eV": 5.16}]}, "ground_state": {"method": "r²SCAN", "program": "our DFT code", "energy_above_hull_meV_per_atom": 0, "magnetic_order": "none"}, "notes_on_the_results": {"notes": ["As the Fermi level rises through the gap, the defect's charge goes from +1 to 0, then −1. (+1/0) lies 1.47 eV above the valence-band top and 6.37 eV below the conduction-band bottom. (0/−1) lies 2.69 eV above the valence-band top and 5.16 eV below the conduction-band bottom.", "Counting from the valence-band top, the study from r²SCAN's energies, in the same gap, has (+1/0) at 1.70 eV; (0/−1) at 2.89 eV.", "At a charge of −1, it has 1 Sn at 2.02 Å, 3 F at 2.33 to 2.43 Å and 1 Ba at 2.55 Å. At a charge of 0, with one unpaired electron and 89% of the atoms' spin on two F, it has 2 F at 1.95 to 2.18 Å and 1 Sn at 2.20 Å, and one F atom has moved 1.0 Å away from it. At a charge of +1, it has 2 F at 1.66 to 1.75 Å.", "At a charge of +1, HSE06 leaves a force of 1.0 eV/Å, net of any in the perfect cell, on an atom, so that state might gain up to some tenths of an eV by relaxing.", "In the study in r²SCAN, the last hole at a charge of +1 is bound hardly more deeply, if at all, than one that traps itself in the perfect crystal, which gains 1.67 eV with its self-interaction avoided. So it may belong or pass to the host, and that charge may not be stable. HSE06 often makes so wide a gap too narrow, by a few tenths of an eV or, in the widest, by over 2 eV, so levels may lie further from one edge or both than is given, and one just inside the true gap may be missed."]}, "run_times": {"this_property": ["Our DFT code, r²SCAN single point (8 atoms, 81 k-points): 6 s on 4 vCPUs (AMD EPYC).", "Our DFT code, HSE06 single point (8 atoms, 54 k-points): 15 s on 16 vCPUs (AMD EPYC).", "Our DFT code, r²SCAN single point with band energies (8 atoms, 160 k-points, bands at 4 k-points): 7 s on 4 vCPUs (AMD EPYC).", "Our DFT code, r²SCAN DFPT Γ-point phonons, permittivity and Born charges with their ground state (8 atoms, 81 k-points, further k-points of its own for the field's response): 13 s on 16 vCPUs (AMD EPYC).", "pydefect, finite-size charge corrections, 11 runs: 2 to 4 s each on 4 vCPUs (Intel Xeon), summing to 28 s.", "Its runs, timed or not, include those on the perfect crystal, and the semilocal search for the defect's structures."]}}